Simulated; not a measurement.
{"formula": "La2Pd4AuAs3", "space_group": "P-4m2", "property": "relaxed structure and formation energy", "method": {"name": "r²SCAN", "program": "dft", "known_error": "On compounds other than oxides and halides in our tests, it missed measured formation enthalpies by 0.06 eV per atom and volumes by 1.6% on average. Its competing phases and elements may have used any of our builds. Put on one zero, their energies agreed within 0.13 meV per atom in nine of ten, but about one magnetic run in fifty ended in another state."}, "notes": ["A learned potential took the relaxation's first steps, and DFT finished it. No distortion of lower symmetry was looked for, except any that an order of spins or orbitals brings, so the crystal may be unstable against one.", "The values with spin–orbit coupling rest on a further run, with no atom moved. All the others leave it out.", "The hull is built from a list of measured and predicted phases of these elements, in the same method. Most of those were relaxed by a learned potential and then loosely by DFT, which in a few left the potential's cell as it was.", "In our tests the cohesive energies of 22 transition metals missed by 0.4 eV per atom on average, and a compound carries its elements' errors in proportion.", "The states at the Fermi level are averaged over about 0.1 eV.", "A label such as Pd1 counts that element's sites, in the structure's order.", "Our list of phases has no other structure of this formula, so none was compared."], "structure": {"cell": {"a": 4.409, "c": 10.277}, "sites": [["La", "2g", 0, 0.5, 0.2459], ["Pd", "1a", 0, 0, 0], ["Pd", "1b", 0.5, 0.5, 0], ["Pd", "2g", 0, 0.5, 0.6371], ["Au", "1c", 0.5, 0.5, 0.5], ["As", "1d", 0, 0, 0.5], ["As", "2g", 0, 0.5, 0.8722]], "relaxed_in": "r²SCAN", "before_relaxation": {"source": "a calculated one from the Alexandria database", "space_group": "P-4m2", "cell": {"a": 4.377, "c": 10.586}, "sites": [["La", "2g", 0, 0.5, 0.2461], ["Pd", "1a", 0, 0, 0], ["Pd", "1b", 0.5, 0.5, 0], ["Pd", "2g", 0, 0.5, 0.6432], ["Au", "1c", 0.5, 0.5, 0.5], ["As", "1d", 0, 0, 0.5], ["As", "2g", 0, 0.5, 0.8718]]}}, "values": {"formation_energy_eV_per_atom": -0.914, "energy_above_hull_meV_per_atom": 61, "cohesive_energy_eV_per_atom": 4.54, "band_gap_eV": 0.0, "states_at_fermi_level_per_eV_per_atom": 0.46, "unenhanced_sommerfeld_coefficient_mJ_per_K2_per_mol_of_atoms": 1.09, "density_g_per_cm3": 9.35, "volume_Å3_per_atom": 19.98, "magnetic_order": "none", "formation_energy_with_spin_orbit_eV_per_atom": -0.913, "band_gap_with_spin_orbit_eV": 0.0, "states_at_fermi_level_with_spin_orbit_per_eV_per_atom": 0.46, "dimensions_of_bonding": 3, "is_polar": false, "nearest_neighbours_Å": {"Pd–As": 2.42, "Pd–Au": 2.62, "La–Pd": 3.34}, "neighbours": {"La": "8 Pd (4 at 3.34 and 4 at 3.35 Å), 6 As (4 at 3.35 and 2 at 3.42 Å) and 2 Au at 3.42 Å [LaAs₆ trigonal prism; 1 more As at 3.84 Å]", "Pd1 and Pd2": "4 As at 2.57 Å, 4 Pd at 3.12 Å and 4 La at 3.35 Å [PdAs₄ tetrahedron, angles 105 to 118°]", "Pd3": "3 As (1 at 2.42 and 2 at 2.62 Å), 2 Au at 2.62 Å and 4 La at 3.34 Å", "Au": "4 Pd at 2.62 Å, 4 As at 3.12 Å and 4 La at 3.42 Å", "As1": "4 Pd at 2.62 Å, 4 Au at 3.12 Å and 4 La at 3.42 Å", "As2": "5 Pd (1 at 2.42 and 4 at 2.57 Å) and 4 La at 3.35 Å"}, "lowest_mixture_of_other_formulas": [{"formula": "LaPd3As2", "space_group": "C2/m", "share_of_atoms": 0.6, "formation_energy_eV_per_atom": -0.926, "structure_is_by_analogy": true}, {"formula": "LaPdAs", "space_group": "P6_3/mmc", "share_of_atoms": 0.2, "formation_energy_eV_per_atom": -1.398, "structure_is_from": "the Materials Project"}, {"formula": "LaAu6", "space_group": "C2/c", "share_of_atoms": 0.117, "formation_energy_eV_per_atom": -0.484, "structure_is_by_analogy": true}, {"formula": "LaPd2As2", "space_group": "P4/nmm", "share_of_atoms": 0.083, "formation_energy_eV_per_atom": -1.013, "structure_is_by_analogy": true}], "energy_above_that_mixture_meV_per_atom": 61}, "notes_on_the_results": {"notes": ["Through its 6 As, La shares faces with 2 La, edges with 2 La, 9 Pd and 2 Au, and corners with 8 La (La–As–La 126 to 137°), 10 Pd and 4 Au. Through their 4 As, Pd1 and Pd2 each share edges with 4 La and 4 Pd, and corners with 8 La and 8 Pd (Pd–As–Pd 118 to 121°). Through its 3 As, Pd3 shares edges with 5 La and 2 Au, and corners with 2 La, 10 Pd (Pd–As–Pd 107 to 121°) and 4 Au. Through its 4 As, Au shares edges with 4 La, 4 Pd and 4 Au, and corners with 8 La, 8 Pd and 4 Au (Au–As–Au 180°).", "The formation energy is relative to double hcp La, fcc Pd (ferromagnetic in r²SCAN, unlike the real metal; the moments lower that metal by about 10 meV per Pd atom), fcc Au and black As (not its usual form).", "No lower state came from starting with parallel spins."]}, "run_times": {"relaxation_and_ground_state": ["The learned potential PET-MAD, first guess at the structure, which DFT may not use (10 atoms): 17 s on 4 vCPUs (Intel Xeon).", "r²SCAN single point, 5 runs (10 atoms): from 13 s (192 k-points, light settings) to 24 s (432 k-points) on 4 vCPUs (AMD EPYC), summing to 98 s.", "r²SCAN relaxation (10 atoms, 196 k-points, 7 steps): 37 s on 4 vCPUs (AMD EPYC).", "r²SCAN single point with band energies (10 atoms, 256 k-points, bands at 115 k-points): 13 s on 16 vCPUs (AMD EPYC).", "r²SCAN single point with density of states (10 atoms, 147 k-points, 1,176-point k-mesh for the density of states): 17 s on 16 vCPUs (AMD EPYC).", "r²SCAN+SOC single point with density of states (10 atoms, 147 k-points, 1,176-point k-mesh for the density of states): 52 s on 16 vCPUs (AMD EPYC).", "Together these used 32 vCPU-minutes."]}}